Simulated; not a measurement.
{"formula": "LaNbO4", "space_group": "C2/c", "property": "the electronic and static permittivities, Born charges and optical vibrations at Γ", "method": {"name": "the dielectric response, starting from the crystal as relaxed in r²SCANh", "program": "our DFT code", "run_in": "r²SCANh", "as_run": ["Our DFT code calculated the response to a field and the vibrations at Γ by perturbation theory in r²SCANh, for the relaxed crystal. The force constants come from a coarser k-mesh than usual, and are corrected by the change that r²SCAN shows between the two."], "by_quantity": ["birefringence: r²SCANh, of the electrons alone, at long wavelengths; in size", "refractive index: r²SCANh, of the electrons alone, at long wavelengths"], "in_general": "Perturbation theory gives the electronic permittivity and, except in most magnets, the Born charges. Where it can't take the ground state's functional, another stands in. Harmonic vibrations give the ions' part. Against measurements, r²SCAN's electronic permittivity was typically 5% off (HSE06's 2%), at worst 31% high or 66% low, and the top frequency 3%. Across 120 crystals, r²SCAN's static permittivity was typically 4% off below 20, and 21% above. Our DFT code gives the electrons' response and force constants. A repeat uses VASP. Our own scripts take slopes where runs give only forces or Berry phases, impose symmetry and sum rules, find the modes, and apply Gonze and Lee's formulas."}, "notes": ["Our DFT code calculated the response to a field and the vibrations at Γ by perturbation theory in r²SCANh, for the relaxed crystal. The force constants come from a coarser k-mesh than usual, and are corrected by the change that r²SCAN shows between the two."], "structure": {"cell": {"a": 7.376, "b": 11.535, "c": 5.223, "beta": 131.36}, "sites": [["La", "4e", 0, 0.129, 0.25], ["Nb", "4e", 0, 0.6061, 0.25], ["O", "8f", 0.1491, 0.2953, 0.6602], ["O", "8f", 0.2378, 0.4666, 0.1796]], "relaxed_in": "r²SCANh", "starting_structure": "a measured one from the Crystallography Open Database"}, "values": {"electronic_permittivity": 4.22, "static_permittivity": 23.4, "refractive_index": 2.054, "birefringence": 0.088, "lowest_optical_vibration_at_Γ_in_cm⁻¹": 94, "highest_vibration_at_Γ_without_the_longitudinal_shift_in_cm⁻¹": 817, "highest_vibration_at_Γ_with_the_longitudinal_shift_in_cm⁻¹": 841}, "notes_on_the_results": {"notes": ["Electronic permittivity ε∞, with the ions held: 4.06 along b, and from 4.18 to 4.42 in the plane of a and c, with a mean of 4.22. Well below the gap and above the vibrations, the mean gives a refractive index of 2.054, and the birefringence is 0.088.", "Born charges in e, as means over directions: La +4.53, Nb +5.34 (principal values +4.79, +5.06 and +6.18), O1 −2.45 (principal values −4.23, −1.94 and −1.19), O2 −2.49 (principal values −3.88, −1.87 and −1.71).", "Static permittivity, with the ions free and the cell held: 13.5 along b, and from 15.3 to 41.5 in the plane of a and c, with a mean of 23.4. Of the 19.2 that the ions add to the mean, 10.0 comes from the vibration at 94 cm⁻¹ (kinetic energy 86% O) and 1.59 from that at 162 cm⁻¹ (77% O and 21% La). The polar vibrations' mean frequency, weighted by what each adds and taken over inverse squares, is 120 cm⁻¹.", "Optical vibrations at Γ, without the longitudinal shift, run from 94 to 817 cm⁻¹, and number 33. The lowest one's kinetic energy is 86% O, and the highest one's 96% O. With the field that a long polar wave brings, the highest frequency in any direction is 841 cm⁻¹, and that vibration's kinetic energy is 80% O and 19% Nb."]}, "run_times": {"this_calculation": ["Our DFT code, r²SCANh DFPT Γ-point phonons with their ground state (12 atoms, 24 k-points): 6.7 min on 16 vCPUs (AMD EPYC).", "Our DFT code, r²SCAN DFPT Γ-point phonons with their ground state, 2 runs (12 atoms): 8 s (24 k-points) and 44 s (60 k-points) on 16 vCPUs (AMD EPYC).", "Our DFT code, r²SCANh single point (12 atoms, 16 k-points): 34 s on 16 vCPUs (AMD EPYC).", "Our DFT code, r²SCANh DFPT permittivity and Born charges with their ground state, 2 runs (12 atoms): 1.8 min (16 k-points) and 7.0 min (60 k-points) on 16 vCPUs.", "Together these used 4.5 vCPU-hours."]}}